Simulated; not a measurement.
{"series": "Liners between W(110) and Cu(111)", "what_changes": "the liner, which is one sheet, a film of about 1 nm, or a few such films", "about": "These values are gathered from the members' own records, and the series may have further members that aren't given here. A pair of members is compared in the methods that have both. The methods disagree on it if two put it in opposite orders, each by more than any stated margin, and it's otherwise too close to tell if one is within that margin. Signs are counted likewise. A percentage is null where the mean size is within the margin. Agreement between methods doesn't show that they're right.", "quantities": [{"quantity": "the specific resistance at 300 K, in fΩ m²", "methods_and_checks": ["Landauer transmission at zero bias between perfect leads, by plane-wave DFT, with every method on one structure. The value is 1/G − (1/G₁ + 1/G₂)/2, where G₁ and G₂ are the ballistic conductances of the two leads alone. This method missed its lab check. On sharp joins of 27 pairs of elemental metals, the main method differed from the resistances measured in cold, mostly sputtered multilayers by a factor of 1.8 on average, with 16 too high, and several off by over threefold. A magnet counted by a quarter of the sum of its two spins' resistances. Without the 4 pairs that mix most in those samples the mean factor was 1.6. Where two pairs' measurements differ by over 75%, it ordered them rightly 83% of the time. Through a layer of h-BN it was many orders of magnitude under the one measurement, whose transferred sheet may not have been in clean contact. We found no usable measurement for a conducting liner, a residue or a compound's join."], "members": [{"member": "4 atomic planes of Ta(110)", "note": "7:7:9 cells of W:Ta:Cu, with their closest rows 0° and 6° apart and strains of up to 3.8%. Other forms, in r²SCAN: 3.76 (0.02 J/m² higher).", "r²SCAN": 3.6, "PBEsol": 3.3, "LAK": 4.61, "PBEsol+SOC": 3.78}, {"member": "4 atomic planes of Ti(0001)", "note": "10:9:12 cells of W:Ti:Cu, with their closest rows 0° and 29° apart and strains of up to 2.2%. Other forms, in r²SCAN: 6.24 (0.01 J/m² higher).", "r²SCAN": 6.0, "PBEsol": 5.21, "LAK": 7.07, "PBEsol+SOC": 5.63}, {"member": "7 atomic planes of N-terminated TiN(111)", "note": "10:9:12 cells of W:TiN:Cu, with their closest rows of metal atoms 0° and 29° apart and strains of up to 2.2%. Other forms, in r²SCAN: 11.1 (0.02 J/m² higher).", "r²SCAN": 11.1, "PBEsol": 9.51, "LAK": 12.4, "PBEsol+SOC": 9.63}, {"member": "7 atomic planes of Ta-terminated rock-salt TaN(111)", "note": "10:9:12 cells of W:TaN:Cu, with their closest rows of metal atoms 0° and 29° apart and strains of up to 4.1%. Other forms, in r²SCAN: 3.38 (0.03 J/m² higher). These values are for the TaN's ideal Ta face. The lowest form that we found with N moved out from beneath such a face (1 N at the lower face and 3 N at the upper face, where each plane has 9 sites) is 0.37 J/m² lower in r²SCAN (4% of the two interfaces' summed works). Its resistance in fΩ m² is 3.54 in r²SCAN, 3.21 in PBEsol and 3.81 in LAK.", "r²SCAN": 3.38, "PBEsol": 3.13, "LAK": 3.59}, {"member": "one sheet of graphene", "note": "7:9:9 cells of W:C:Cu, with their closest rows (zigzag in the sheet) 6° and 0° apart and strains of up to 2.6%. Other forms, in r²SCAN: 6.19 (0.01 J/m² higher).", "r²SCAN": 5.91, "PBEsol": 4.6, "LAK": 8.18, "PBEsol+SOC": 4.94}], "agreement": {"margin": 0.02, "all methods": {"on_each_member's_sign": {"agree": 5, "disagree": 0}, "on_each_pair's_order": {"agree": 9, "disagree": 1}}, "PBEsol against r²SCAN": {"on_each_member's_sign": {"agree": 5, "disagree": 0}, "on_each_pair's_order": {"agree": 10, "disagree": 0}, "mean_difference": -0.848, "mean_absolute_difference_as_percent_of_the_mean_size": 14.1, "mean_absolute_difference_in_changes_between_members_as_percent_of_their_mean_size": 20.7}, "LAK against r²SCAN": {"on_each_member's_sign": {"agree": 5, "disagree": 0}, "on_each_pair's_order": {"agree": 9, "disagree": 1}, "mean_difference": 1.17, "mean_absolute_difference_as_percent_of_the_mean_size": 19.5, "mean_absolute_difference_in_changes_between_members_as_percent_of_their_mean_size": 24.7}, "PBEsol+SOC against r²SCAN": {"on_each_member's_sign": {"agree": 4, "disagree": 0}, "on_each_pair's_order": {"agree": 6, "disagree": 0}, "mean_difference": -0.657, "mean_absolute_difference_as_percent_of_the_mean_size": 11.2, "mean_absolute_difference_in_changes_between_members_as_percent_of_their_mean_size": 24.6}}}, {"quantity": "the work of adhesion (the least, where several interfaces were parted), in J/m²", "methods_and_checks": ["Plane-wave DFT, at 0 K, with the other methods as single points. Works of adhesion missed our lab check, on 12 similar pairs, nearly all with Cu. Clean cells at 0 K differed from the measurements, most of which were made hot, by 99% of their size on average (10 too high)."], "members": [{"member": "4 atomic planes of Ta(110)", "note": "7:7:9 cells of W:Ta:Cu, with their closest rows 0° and 6° apart and strains of up to 3.8%.", "r²SCAN": 3.63, "PBEsol": 3.75, "RPBE": 2.9}, {"member": "4 atomic planes of Ti(0001)", "note": "10:9:12 cells of W:Ti:Cu, with their closest rows 0° and 29° apart and strains of up to 2.2%.", "r²SCAN": 3.3, "PBEsol": 3.59, "RPBE": 2.7}, {"member": "7 atomic planes of N-terminated TiN(111)", "note": "10:9:12 cells of W:TiN:Cu, with their closest rows of metal atoms 0° and 29° apart and strains of up to 2.2%.", "r²SCAN": 2.1, "PBEsol": 2.41, "RPBE": 1.18}, {"member": "7 atomic planes of Ta-terminated rock-salt TaN(111)", "note": "10:9:12 cells of W:TaN:Cu, with their closest rows of metal atoms 0° and 29° apart and strains of up to 4.1%. These values are for the TaN's ideal Ta face. The lowest form that we found with N moved out from beneath such a face (1 N at the lower face and 3 N at the upper face, where each plane has 9 sites) is 0.37 J/m² lower in r²SCAN (4% of the two interfaces' summed works). Parting that form where it has such N takes 5.91 and 2.54 J/m² in r²SCAN, counted to bare TaN that keeps the moved N, and not to the ideal bare face, which mostly lies higher.", "r²SCAN": 3.96, "PBEsol": 4.15, "RPBE": 3.2}, {"member": "one sheet of graphene", "note": "7:9:9 cells of W:C:Cu, with their closest rows (zigzag in the sheet) 6° and 0° apart and strains of up to 2.6%.", "r²SCAN+rVV10": 0.81, "rev-vdW-DF2": 0.64, "vdW-DF-cx": 0.77}], "agreement": {"margin": 0.05, "all methods": {"on_each_member's_sign": {"agree": 5, "disagree": 0}, "on_each_pair's_order": {"agree": 6, "disagree": 0}}, "PBEsol against r²SCAN": {"on_each_member's_sign": {"agree": 4, "disagree": 0}, "on_each_pair's_order": {"agree": 6, "disagree": 0}, "mean_difference": 0.228, "mean_absolute_difference_as_percent_of_the_mean_size": 7.0, "mean_absolute_difference_in_changes_between_members_as_percent_of_their_mean_size": 11.3}, "RPBE against r²SCAN": {"on_each_member's_sign": {"agree": 4, "disagree": 0}, "on_each_pair's_order": {"agree": 6, "disagree": 0}, "mean_difference": -0.752, "mean_absolute_difference_as_percent_of_the_mean_size": 23.2, "mean_absolute_difference_in_changes_between_members_as_percent_of_their_mean_size": 16.8}}}]}